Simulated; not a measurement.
{"formula": "Ni7AlSi2", "space_group": "I4/mmm", "property": "relaxed structure and formation energy", "method": {"name": "r²SCAN", "program": "dft", "known_error": "On alloys and other crystals with few anions or none in our tests, it missed measured formation enthalpies by 0.05 eV per atom and volumes by 1.5% on average. Its competing phases and elements may have used any of our builds. Put on one zero, their energies agreed within 0.13 meV per atom in nine of ten, but about one magnetic run in fifty ended in another state."}, "notes": ["A learned potential took the relaxation's first steps, and DFT finished it. No distortion of lower symmetry was looked for, except any that an order of spins or orbitals brings, so the crystal may be unstable against one.", "The hull is built from a list of measured and predicted phases of these elements, in the same method. Most of those were relaxed by a learned potential and then loosely by DFT, which in a few left the potential's cell as it was.", "In our tests the cohesive energies of 22 transition metals missed by 0.4 eV per atom on average, and a compound carries its elements' errors in proportion.", "The states at the Fermi level are averaged over about 0.1 eV.", "A label such as Ni1 counts that element's sites, in the structure's order.", "The formation energy is relative to ferromagnetic fcc Ni, fcc Al and diamond Si.", "Our list of phases has no other structure of this formula, so none was compared."], "values": {"formation_energy_eV_per_atom": -0.406, "energy_above_hull_meV_per_atom": 85, "cohesive_energy_eV_per_atom": 4.96, "band_gap_eV": 0.0, "states_at_fermi_level_per_eV_per_atom": 0.36, "unenhanced_sommerfeld_coefficient_mJ_per_K2_per_mol_of_atoms": 0.85, "density_g_per_cm3": 7.04, "volume_Å3_per_atom": 11.65, "magnetic_order": "none", "dimensions_of_bonding": 3, "is_polar": false, "nearest_neighbours_Å": {"Ni–Si": 2.24, "Ni–Al": 2.49, "Ni–Ni": 2.49}, "neighbours": {"Ni1": "8 Ni at 2.49 Å and 4 Al at 2.58 Å [cuboctahedron]", "Ni2": "4 Si at 2.28 Å and 6 Ni (4 at 2.58 and 2 at 2.67 Å)", "Ni3": "2 Si at 2.24 Å (109° apart), 7 Ni (2 at 2.49, 4 at 2.58 and 1 at 2.67 Å) and 2 Al at 2.49 Å", "Al": "12 Ni (8 at 2.49 and 4 at 2.58 Å) [cuboctahedron]", "Si": "8 Ni (4 at 2.24 and 4 at 2.28 Å) [cube]"}, "shortest_distances_of_other_pairs_Å": {"Al–Al": 3.66, "Si–Si": 3.66, "Al–Si": 3.95}, "lowest_mixture_of_other_formulas": [{"formula": "Ni4AlSi", "space_group": "Pmc2_1", "share_of_atoms": 0.6, "formation_energy_eV_per_atom": -0.527, "structure_is_by_analogy": true}, {"formula": "Ni3Si", "space_group": "Pm-3m", "share_of_atoms": 0.4, "formation_energy_eV_per_atom": -0.437, "structure_is_from": "the Materials Project"}], "energy_above_that_mixture_meV_per_atom": 85}, "structure": {"cell": {"a": 3.656, "c": 17.44}, "sites": [["Ni", "2a", 0, 0, 0], ["Ni", "4d", 0, 0.5, 0.25], ["Ni", "8g", 0, 0.5, 0.0972], ["Al", "2b", 0, 0, 0.5], ["Si", "4e", 0, 0, 0.1716]], "relaxed_in": "r²SCAN", "before_relaxation": {"source": "a calculated one from the Alexandria database", "space_group": "I4/mmm", "cell": {"a": 3.69, "c": 17.668}, "sites": [["Ni", "2a", 0, 0, 0], ["Ni", "4d", 0, 0.5, 0.25], ["Ni", "8g", 0, 0.5, 0.0972], ["Al", "2b", 0, 0, 0.5], ["Si", "4e", 0, 0, 0.1718]]}}, "notes_on_the_results": {"notes": ["No lower state came from starting with parallel or opposed spins."]}, "run_times": {"relaxation_and_ground_state": ["The learned potential PET-OMat, first guess at the structure, which DFT may not use (10 atoms): 8 s on 4 vCPUs (AMD EPYC).", "r²SCAN single point, 8 runs: from 5 s (10 atoms, 256 k-points, light settings) to 14 s (20 atoms, 128 k-points, spin-polarised, light settings) on 4 vCPUs (AMD EPYC), summing to 66 s.", "r²SCAN single point, 2 runs (20 atoms, spin-polarised, light settings): 17 s (128 k-points) and 19 s (196 k-points) on 16 vCPUs (AMD EPYC).", "r²SCAN relaxation, 2 runs (10 atoms): 8 s (400 k-points, 6 steps) and 8 s (800 k-points, 4 steps) on 16 vCPUs (AMD EPYC).", "r²SCAN single point with band energies (10 atoms, 512 k-points, bands at 184 k-points): 11 s on 16 vCPUs (AMD EPYC).", "Together these used 22 vCPU-minutes."]}}